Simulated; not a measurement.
{"material": "amorphous Ge₂₇S₇₃", "nominal_atomic_percent": {"Ge": 27.0, "S": 73.0}, "how_its_cells_were_made": "A learned potential (a NEP) cooled 6 melts of about 100 atoms (starting temperature 1200 K) at 0.7 K/ps, under 0.3 GPa, and another, PET-MAD, annealed them. VASP, in r²SCAN+rVV10 without spin, then relaxed each glass's atoms and volume at 0 K. The melts were cooled under a load, which was chosen to bring six trial glasses near their measured densities. So fast a quench leaves more disorder than a real glass has, and the composition may really crystallise or unmix.", "cell": "Number 1 of 6. One cell's values scatter about the glass's.", "atoms_in_the_cell": {"Ge": 27, "S": 73}, "structure": {"method": "A learned potential's quench, last relaxed in r²SCAN+rVV10 by our DFT code.", "cubic_cell_side_angstrom": 14.228, "positions_angstrom": {"Ge": [[4.31, 11.67, 12.08], [6.85, 9.81, 10.73], [6.97, 13.42, 6.47], [12.1, 11.36, 13.55], [0.84, 0.13, 8.16], [13.49, 1.05, 10.47], [4.81, 5.56, 7.41], [3.47, 13.23, 5.9], [13.14, 2.52, 3.14], [4.46, 0.58, 13.81], [12.74, 4.84, 0.73], [4.75, 11.58, 8.65], [7.48, 4.47, 9.32], [5.21, 8.58, 13.41], [10.04, 0.18, 7.37], [0.53, 0.18, 4.82], [5.24, 2.43, 11.15], [3.38, 7.65, 1.67], [13.28, 7.79, 10.25], [0.17, 5.65, 12.74], [7.38, 1.91, 1.34], [7.64, 4.26, 12.85], [0.39, 8.53, 2.93], [1.92, 2.58, 12.19], [10.29, 9.39, 11.35], [2.77, 7.01, 4.93], [1.47, 6.35, 7.95]], "S": [[4.24, 6.71, 14.1], [3.02, 4.86, 8.55], [13.96, 13.31, 6.58], [12.05, 2.8, 1.24], [8.82, 9.93, 9.76], [0.72, 5.04, 0.59], [11.98, 6.63, 1.9], [8.89, 0.67, 2.47], [10.59, 2.67, 5.19], [5.95, 0.6, 12.18], [13.29, 10.35, 2.77], [9.35, 9.37, 13.38], [11.64, 13.48, 14.09], [5.44, 4.25, 12.41], [14.16, 1.62, 12.51], [1.69, 4.68, 11.48], [5.39, 13.93, 5.0], [2.13, 8.47, 8.18], [1.28, 2.28, 5.17], [11.53, 1.73, 6.83], [11.78, 11.05, 11.37], [5.79, 3.95, 6.15], [0.18, 11.65, 1.64], [13.02, 0.31, 3.44], [2.22, 13.14, 4.05], [0.15, 2.17, 8.75], [1.12, 5.81, 5.8], [3.36, 12.37, 10.2], [8.85, 4.75, 11.04], [13.66, 9.81, 9.32], [6.54, 11.63, 11.98], [10.49, 13.83, 9.51], [11.23, 1.2, 10.57], [1.11, 2.96, 3.23], [8.54, 4.9, 1.79], [8.13, 1.07, 6.69], [6.43, 2.49, 9.3], [3.44, 12.83, 13.78], [5.42, 9.51, 9.07], [0.14, 13.28, 9.99], [1.4, 8.39, 0.99], [6.17, 9.44, 1.0], [3.65, 11.19, 6.75], [12.16, 3.85, 4.69], [8.49, 2.38, 13.67], [10.99, 9.71, 0.36], [10.0, 12.22, 6.76], [0.31, 7.8, 12.1], [6.8, 7.96, 11.98], [6.92, 3.81, 2.45], [13.68, 6.04, 8.88], [2.96, 0.49, 7.5], [3.33, 5.93, 3.08], [8.39, 12.0, 5.49], [6.41, 13.06, 8.59], [4.5, 9.54, 2.22], [7.59, 4.93, 6.04], [9.59, 13.39, 13.84], [5.55, 0.63, 1.52], [8.83, 4.22, 7.56], [11.11, 7.44, 10.61], [0.35, 9.27, 7.57], [6.21, 6.25, 9.01], [0.05, 11.07, 13.89], [3.5, 9.64, 12.47], [3.17, 1.91, 10.49], [13.29, 6.75, 3.49], [12.24, 5.03, 12.8], [7.95, 5.93, 0.12], [8.76, 13.1, 1.45], [4.6, 7.4, 6.15], [1.95, 9.04, 4.48], [3.01, 2.27, 14.12]]}}, "density": {"method": "The volume that VASP's r²SCAN+rVV10 gave after the learned potential's quench.", "known_error": "It was about 4% under the measured density in 32 chalcogenide glasses and films.", "g_per_cm3": 2.48}, "thermal_conductivity": {"method": "Calculated by the harmonic theory of Allen and Feldman, in r²SCAN+rVV10 without spin, by our plane-wave PAW DFT code. That relaxed the cell's atoms again at its volume, to 0.003 eV/Å, and found its force constants by perturbation theory, at 300 eV and Γ. They were interpolated to 4×4×4 wavevectors, with the long-ranged forces of the Born charges. A mode's diffusivity sums its couplings to the others by the heat flux, and we gave that sum's delta function a Gaussian's standard deviation of 0.63 meV, which is four spacings of the lower half of the modes. The modes have Bose–Einstein statistics, and the structure is frozen at every temperature. Anharmonicity, the long free paths of sound waves, any electrons' heat and a film's interfaces are left out.", "known_error": "It usually reads low, and it failed its check on changes. For about 35 chalcogenide glasses and films at room temperature, it gave a median of about 0.75 of the measured value, and 0.6 to 1.15 for eight in ten. Most bulk selenides read about 0.7, as did Ge₂Sb₂Te₅, the best-measured film, while one laboratory's films and two Te-rich glasses mostly read high. It followed the changes among bulk Ge–Ga–Se glasses, but among like tellurides it did worse than assuming none. Other temperatures are unchecked, and many such glasses soften or crystallise below 600 K.", "at_300_k_w_per_m_k": 0.184, "along_x_y_and_z_at_300_k_w_per_m_k": [0.21, 0.145, 0.196], "by_temperature_w_per_m_k": {"100 K": 0.142, "150 K": 0.162, "200 K": 0.173, "250 K": 0.179, "300 K": 0.184, "400 K": 0.188, "500 K": 0.19, "600 K": 0.192}}, "dielectric_response": {"method": "Perturbation theory in r²SCAN+rVV10 by our DFT code, on one shifted k-point, with the ions' part from the harmonic modes at Γ. One soft mode can dominate that part in a cell.", "known_error": "These weren't checked against measurements, and defect levels in a quenched cell's gap can inflate them. In 99 chalcogenide cells the electronic constant was a median 6% above that of a method in VASP, and the static one 9%.", "electronic_dielectric_constant": 4.17, "static_dielectric_constant": 5.36, "mean_born_charges_e": {"Ge": 2.41, "S": -0.89}}, "run_times": ["r²SCAN+rVV10 relaxation, perturbation theory with a field and Allen–Feldman sums in our DFT code (100 atoms): 611 s on 16 vCPUs (AMD EPYC)."]}